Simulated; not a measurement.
{"material": "SrGeO₃/LaAl₀.₇₅Sc₀.₂₅O₃ on SrGeO₃(001)", "family": "junctions of perovskite oxides", "design": {"substrate": "SrGeO3", "face": "001", "first": "SrGeO3", "second": "LaAl0.75Sc0.25O3"}, "junction": "SrGeO₃/LaAl₀.₇₅Sc₀.₂₅O₃ on SrGeO₃(001)", "structure": "perovskite", "substrate": "SrGeO₃", "face": "(001)", "method": {"program": "dft", "version": "0.2.0 for most permittivities and relaxations of superlattices", "settings": "PAW at 520 eV. Each layer is relaxed in r²SCAN as a strained bulk crystal. Its band edges are those of a dielectric-dependent hybrid, which is PBE0 with its share of exact exchange set once to the inverse of the layer's electronic permittivity in r²SCAN. r²SCAN adds the shifts from a finer k-mesh and from spin–orbit coupling. The potentials at the atoms of an r²SCAN superlattice line up the two layers, whose middles are held while the interfaces relax, and the barriers are the mean of its two interfaces'."}, "check_against_measurements": {"summary": "The barrier for holes was compared with five measured junctions (Schafranek et al., 2011; Treske et al., 2015; Baniecki et al., 2017; Kim et al., 2019; Hoffmann et al., 2026), which are too few for a verdict. Two of the five are photoemission values that their authors think 0.3 and 0.4 eV too small, and two more junctions were left out since laboratories disagree. Its mean error was 0.58 eV in a value, more than the measured values' mean size of 0.34 eV, and 0.43 eV in a change between two junctions, which beats predicting no change (0.73 eV) only through one of the five. Two barriers calculated as 1.1 eV were measured as 0.16 and 0.30 eV, and one calculated as −0.54 eV as 0.15 eV. HSE06, which hadn't been chosen beforehand, did better on the same five, with 0.37 eV in a value and 0.16 eV in a change. The barrier for electrons did worse than predicting no change, with a mean error of 1.2 eV on six junctions, whose values were derived from valence offsets and gaps, or from tunnelling fits that their authors call underestimates (Kim et al., 2017 and 2019; Cho et al., 2021). Alloys and the gaps are unchecked.", "properties": {"barrier for holes": {"bar": "missed, with too few cases, an error in a change of 0.43 eV, against a bar of 0.35 and 0.73 for predicting no change, and an error in a value of 0.58 eV, against a bar of 0.17", "least_change_taken_as_resolved": "0.75 eV"}}, "failed": {"barrier for electrons": "an error in a change of 0.83 eV, against a bar of 0.13 and 0.27 for predicting no change"}}, "warnings": "An alloy is one small ordered cell, the interfaces are undoped, and the atoms don't vibrate. Whether a layer could be grown, or would relax its strain, separate or take another structure, is untested. Each bulk layer keeps a centre of inversion, so a ferroelectric is calculated unpolarised. The superlattice's free planes can polarise. In five junctions with a titanate, barring their moves in the plane changed the r²SCAN line-up by up to 0.05 eV. Relaxed in the DFT code's r²SCAN, eleven alloys' lattice constants lay from 0.1% below to 0.8% above the interpolated ones, so an alloy's strains can be out by that much. Two B cations in equal amounts are in rock-salt order, whose gap may be far from a random alloy's. The layers share an AO plane at one interface and a BO₂ plane at the other, and the barriers are the mean of the two. Those planes leave no charge even where the cations' valences differ, so any electron gas is left out.", "definitions": "The barrier for electrons is the second layer's conduction edge less the first's, and that for holes is the first's valence edge less the second's. Of the four methods, the last is the result, and the only one that the check against measurements speaks of. The substrate only sets the lattice in the plane. Strain is positive under tension, against a lattice that in an alloy is interpolated linearly between calculated ones.", "barriers_from_the_first_layer_into_the_second_eV": {"r²SCAN": {"electrons": 3.128, "holes": 0.04}, "HSE06": {"electrons": 3.083, "holes": -0.062}, "dielectric-dependent hybrid": {"electrons": 3.102, "holes": -0.129}, "that hybrid with spin–orbit coupling": {"electrons": 3.104, "holes": -0.126}}, "calculated_alignment": "staggered (type II)", "layers": [{"material": "SrGeO₃", "is_an_ordered_model_of_an_alloy": false, "strains_along_the_cell_vectors_in_the_plane_percent": [0.0, 0.0], "principal_strains_in_the_plane_percent": [0.0, 0.0], "strain_along_the_growth_percent": -0.01, "mean_bonds_A": {"Ge–O": 1.902}, "mean_B_O_B_angles_degrees": {"in the plane": 178.7, "across the plane": 178.1}, "electronic_permittivity_r2scan": 4.28, "share_of_exact_exchange": 0.234, "orbitals_of_the_edges_r2scan": {"valence": {"O 2p": 1.0}, "conduction": {"O 2s": 0.234, "O 2p": 0.018, "Ge 4s": 0.746}}, "gap_eV": {"r²SCAN": 0.971, "HSE06": 2.027, "dielectric-dependent hybrid": 2.573, "that hybrid with spin–orbit coupling": 2.571}, "structure_before_relaxing_A": {"symbols": ["O", "O", "O", "O", "O", "O", "O", "O", "O", "O", "O", "O", "Ge", "Ge", "Ge", "Ge", "Sr", "Sr", "Sr", "Sr"], "cell": [[5.378, 0.0, 0.0], [0.0, 5.378, 0.0], [0.0, 0.0, 7.606]], "positions": [[1.21005, 1.47895, -0.190141], [3.89905, 1.21005, 0.190141], [1.47895, 4.16795, -0.190141], [4.16795, 3.89905, 0.190141], [0.268913, 0.0, 1.9015], [2.420087, 2.689, 1.9015], [1.21005, 1.47895, 3.993141], [3.89905, 1.21005, 3.612859], [1.47895, 4.16795, 3.993141], [4.16795, 3.89905, 3.612859], [-0.268913, 0.0, 5.7045], [2.957913, 2.689, 5.7045], [0.0, 0.0, 0.0], [2.689, 2.689, 0.0], [0.0, 0.0, 3.803], [2.689, 2.689, 3.803], [2.689, 0.0, 1.9015], [0.0, 2.689, 1.9015], [2.689, 0.0, 5.7045], [0.0, 2.689, 5.7045]]}, "structure_after_relaxing_A": {"symbols": ["O", "O", "O", "O", "O", "O", "O", "O", "O", "O", "O", "O", "Ge", "Ge", "Ge", "Ge", "Sr", "Sr", "Sr", "Sr"], "cell": [[5.378, 0.0, 0.0], [0.0, 5.378, 0.0], [0.0, 0.0, 7.605393]], "positions": [[1.344279, 1.344725, 7.583852], [4.033279, 1.344275, 0.021541], [1.344721, 4.033725, 7.583852], [4.033721, 4.033275, 0.021541], [0.03072, 0.0, 1.901348], [2.65828, 2.689, 1.901348], [1.344279, 1.344725, 3.824237], [4.033279, 1.344275, 3.781156], [1.344721, 4.033725, 3.824237], [4.033721, 4.033275, 3.781156], [5.34728, -0.0, 5.704045], [2.71972, 2.689, 5.704045], [-0.0, 0.0, 0.0], [2.689, 2.689, 0.0], [0.0, 0.0, 3.802696], [2.689, 2.689, 3.802696], [2.6895, -5.5e-05, 1.901348], [-0.0005, 2.688945, 1.901348], [2.6885, 5.5e-05, 5.704045], [0.0005, 2.689055, 5.704045]]}}, {"material": "LaAl₀.₇₅Sc₀.₂₅O₃", "is_an_ordered_model_of_an_alloy": true, "strains_along_the_cell_vectors_in_the_plane_percent": [-1.41, -1.41], "principal_strains_in_the_plane_percent": [-1.41, -1.41], "strain_along_the_growth_percent": 1.39, "mean_bonds_A": {"Al–O": 1.906, "Sc–O": 2.043}, "mean_B_O_B_angles_degrees": {"in the plane": 161.9, "across the plane": 170.1}, "electronic_permittivity_r2scan": 4.51, "share_of_exact_exchange": 0.222, "orbitals_of_the_edges_r2scan": {"valence": {"O 2p": 0.938, "La 5p": 0.008, "La 5d": 0.034, "La 4f": 0.016}, "conduction": {"O 2s": 0.048, "O 2p": 0.04, "La 5d": 0.862, "La 4f": 0.046}}, "gap_eV": {"r²SCAN": 4.139, "HSE06": 5.047, "dielectric-dependent hybrid": 5.547, "that hybrid with spin–orbit coupling": 5.548}, "structure_before_relaxing_A": {"symbols": ["O", "O", "O", "O", "O", "O", "O", "O", "O", "O", "O", "O", "Al", "Al", "Al", "Sc", "La", "La", "La", "La"], "cell": [[5.378, 0.0, 0.0], [0.0, 5.378, 0.0], [0.0, 0.0, 7.781088]], "positions": [[1.21005, 1.47895, -0.194515], [3.89905, 1.21005, 0.194515], [1.47895, 4.16795, -0.194515], [4.16795, 3.89905, 0.194515], [0.268916, 0.0, 1.945272], [2.420084, 2.689, 1.945272], [1.21005, 1.47895, 4.085059], [3.89905, 1.21005, 3.696028], [1.47895, 4.16795, 4.085059], [4.16795, 3.89905, 3.696028], [-0.268916, 0.0, 5.835816], [2.957916, 2.689, 5.835816], [0.0, 0.0, 0.0], [2.689, 2.689, 0.0], [0.0, 0.0, 3.890544], [2.689, 2.689, 3.890544], [2.689, 0.0, 1.945272], [0.0, 2.689, 1.945272], [2.689, 0.0, 5.835816], [0.0, 2.689, 5.835816]]}, "structure_after_relaxing_A": {"symbols": ["O", "O", "O", "O", "O", "O", "O", "O", "O", "O", "O", "O", "Al", "Al", "Al", "Sc", "La", "La", "La", "La"], "cell": [[5.378, 0.0, 0.0], [0.0, 5.378, 0.0], [-0.024942, 0.036229, 7.822484]], "positions": [[1.427635, 1.264452, 7.656893], [4.152694, 1.456005, 0.010918], [1.200365, 3.958224, 7.811566], [3.925423, 4.149777, 0.165591], [0.123959, 0.124996, 1.925871], [2.560751, 2.588958, 1.858174], [0.991274, 1.575543, 4.075193], [3.80367, 1.017147, 3.888186], [1.549389, 4.397082, 3.934299], [4.361784, 3.838686, 3.747291], [5.229099, -0.088767, 5.896614], [2.792308, 2.825271, 5.96431], [-0.0, -0.0, -0.0], [2.689, 2.689, -0.0], [-0.012471, 0.018114, 3.911242], [2.676529, 2.707114, 3.911242], [2.684434, 0.005589, 1.91031], [0.001759, 2.681033, 1.893012], [2.668624, 0.03064, 5.912174], [-0.0267, 2.733196, 5.929472]]}}], "superlattice": {"thicknesses_A": {"LaAl₀.₇₅Sc₀.₂₅O₃": 21.5, "SrGeO₃": 24.7}, "atoms_held": [1, 3, 6, 8, 11, 14, 17, 20, 23, 26, 29, 31, 34, 36, 39, 42, 45, 48, 51, 53, 56, 59, 63, 66, 70, 73, 76, 79, 82, 85, 89, 92, 95, 98, 102, 105, 108, 111, 115, 118], "structure_before_relaxing_A": {"symbols": ["O", "O", "O", "O", "O", "O", "O", "O", "O", "O", "O", "O", "O", "O", "O", "O", "O", "O", "O", "O", "O", "O", "O", "O", "O", "O", "O", "O", "O", "O", "O", "O", "O", "Al", "Al", "Al", "Al", "Al", "Al", "Al", "Al", "Sc", "Sc", "Sc", "La", "La", "La", "La", "La", "La", "La", "La", "La", "La", "La", "O", "O", "O", "O", "O", "O", "O", "O", "O", "O", "O", "O", "O", "O", "O", "O", "O", "O", "O", "O", "O", "O", "O", "O", "O", "O", "O", "O", "O", "O", "O", "O", "O", "O", "O", "O", "O", "O", "O", "Ge", "Ge", "Ge", "Ge", "Ge", "Ge", "Ge", "Ge", "Ge", "Ge", "Ge", "Ge", "Ge", "Sr", "Sr", "Sr", "Sr", "Sr", "Sr", "Sr", "Sr", "Sr", "Sr", "Sr", "Sr", "Sr"], "cell": [[5.378, 0.0, 0.0], [0.0, 5.378, 0.0], [-0.06859, 0.09963, 46.229358]], "positions": [[1.383986, 1.327853, 46.063767], [1.427635, 1.264452, 7.656893], [1.402693, 1.300681, 15.479377], [4.127752, 1.492234, 7.833402], [4.10281, 1.528463, 15.655886], [1.156716, 4.021625, 46.21844], [1.200365, 3.958224, 7.811566], [1.175423, 3.994453, 15.63405], [3.900481, 4.186006, 7.988075], [3.875539, 4.222235, 15.810559], [0.123959, 0.124996, 1.925871], [0.099017, 0.161225, 9.748355], [0.074075, 0.197454, 17.570839], [2.560751, 2.588958, 1.858174], [2.535809, 2.625187, 9.680658], [2.510867, 2.661416, 17.503142], [0.991274, 1.575543, 4.075193], [0.966332, 1.611772, 11.897677], [0.94139, 1.648001, 19.720161], [3.80367, 1.017147, 3.888186], [3.778728, 1.053376, 11.71067], [3.753786, 1.089605, 19.533154], [1.549389, 4.397082, 3.934299], [1.524447, 4.433311, 11.756783], [1.499505, 4.46954, 19.579267], [4.361784, 3.838686, 3.747291], [4.336842, 3.874915, 11.569775], [4.3119, 3.911144, 19.392259], [5.229099, 5.289233, 5.896614], [5.204157, 5.325462, 13.719098], [2.792308, 2.825271, 5.96431], [2.767366, 2.8615, 13.786794], [2.742424, 2.897729, 21.609278], [-0.0, 0.0, -0.0], [5.353058, 0.036229, 7.822484], [5.328116, 0.072458, 15.644968], [2.664058, 2.725229, 7.822484], [2.639116, 2.761458, 15.644968], [5.365529, 0.018114, 3.911242], [5.340587, 0.054343, 11.733726], [5.315645, 0.090572, 19.55621], [2.676529, 2.707114, 3.911242], [2.651587, 2.743343, 11.733726], [2.626645, 2.779572, 19.55621], [2.684434, 0.005589, 1.91031], [2.659492, 0.041818, 9.732794], [2.63455, 0.078047, 17.555278], [0.001759, 2.681033, 1.893012], [5.354817, 2.717262, 9.715496], [5.329875, 2.753491, 17.53798], [2.668624, 0.03064, 5.912174], [2.643682, 0.066869, 13.734658], [5.3513, 2.733196, 5.929472], [5.326358, 2.769425, 13.751956], [5.301416, 2.805654, 21.57444], [1.275689, 1.444355, 23.391638], [1.275688, 1.444355, 30.997031], [1.275688, 1.444355, 38.602424], [3.964689, 1.443905, 23.43472], [3.964689, 1.443905, 31.040113], [3.964689, 1.443905, 38.645506], [4.033279, 1.344275, 0.021541], [1.276131, 4.133355, 23.391638], [1.276131, 4.133355, 30.997031], [1.276131, 4.133355, 38.602424], [3.96513, 4.132905, 23.43472], [3.965131, 4.132905, 31.040113], [3.965131, 4.132905, 38.645506], [4.033721, 4.033275, 0.021541], [5.34013, 0.09963, 25.314527], [-0.037871, 0.09963, 32.91992], [-0.037871, 0.09963, 40.525313], [2.58969, 2.78863, 25.314527], [2.58969, 2.78863, 32.91992], [2.58969, 2.78863, 40.525313], [1.275689, 1.444355, 27.237416], [1.275689, 1.444355, 34.842809], [1.275688, 1.444355, 42.448202], [3.964688, 1.443905, 27.194335], [3.964688, 1.443905, 34.799728], [3.964689, 1.443905, 42.405121], [1.276131, 4.133355, 27.237416], [1.276131, 4.133355, 34.842809], [1.276131, 4.133355, 42.448202], [3.96513, 4.132905, 27.194335], [3.96513, 4.132905, 34.799728], [3.96513, 4.132905, 42.405121], [5.27869, 0.09963, 21.511831], [5.27869, 0.09963, 29.117224], [5.27869, 0.09963, 36.722617], [5.27869, 0.09963, 44.32801], [2.65113, 2.78863, 29.117224], [2.65113, 2.78863, 36.722617], [2.65113, 2.78863, 44.32801], [5.30941, 0.09963, 23.413179], [5.30941, 0.09963, 31.018572], [5.30941, 0.09963, 38.623965], [2.62041, 2.78863, 23.413179], [2.62041, 2.78863, 31.018572], [2.62041, 2.78863, 38.623965], [2.689, 2.689, 0.0], [5.30941, 0.09963, 27.215875], [5.30941, 0.09963, 34.821268], [5.30941, 0.09963, 42.426661], [2.62041, 2.78863, 27.215875], [2.62041, 2.78863, 34.821268], [2.62041, 2.78863, 42.426661], [2.62091, 0.099575, 25.314527], [2.62091, 0.099575, 32.91992], [2.62091, 0.099575, 40.525313], [5.30891, 2.788575, 25.314527], [5.30891, 2.788575, 32.91992], [5.308909, 2.788575, 40.525313], [2.61991, 0.099685, 21.511831], [2.61991, 0.099685, 29.117224], [2.61991, 0.099685, 36.722617], [2.61991, 0.099685, 44.32801], [5.30991, 2.788685, 29.117224], [5.30991, 2.788685, 36.722617], [5.30991, 2.788685, 44.32801]]}, "structure_after_relaxing_A": {"symbols": ["O", "O", "O", "O", "O", "O", "O", "O", "O", "O", "O", "O", "O", "O", "O", "O", "O", "O", "O", "O", "O", "O", "O", "O", "O", "O", "O", "O", "O", "O", "O", "O", "O", "Al", "Al", "Al", "Al", "Al", "Al", "Al", "Al", "Sc", "Sc", "Sc", "La", "La", "La", "La", "La", "La", "La", "La", "La", "La", "La", "O", "O", "O", "O", "O", "O", "O", "O", "O", "O", "O", "O", "O", "O", "O", "O", "O", "O", "O", "O", "O", "O", "O", "O", "O", "O", "O", "O", "O", "O", "O", "O", "O", "O", "O", "O", "O", "O", "O", "Ge", "Ge", "Ge", "Ge", "Ge", "Ge", "Ge", "Ge", "Ge", "Ge", "Ge", "Ge", "Ge", "Sr", "Sr", "Sr", "Sr", "Sr", "Sr", "Sr", "Sr", "Sr", "Sr", "Sr", "Sr", "Sr"], "cell": [[5.378, 0.0, 0.0], [0.0, 5.378, 0.0], [-0.06859, 0.09963, 46.229358]], "positions": [[1.356253, 1.382202, 46.221829], [1.427635, 1.264452, 7.656893], [1.411173, 1.294662, 15.484761], [4.127752, 1.492234, 7.833402], [4.113075, 1.539721, 15.641544], [1.209362, 4.058254, 46.2806], [1.200365, 3.958224, 7.811566], [1.167885, 3.985841, 15.620592], [3.900481, 4.186006, 7.988075], [3.86362, 4.234229, 15.789305], [0.061647, 0.071451, 1.921617], [0.099017, 0.161225, 9.748355], [0.056225, 0.173439, 17.536877], [2.614943, 2.650577, 1.864014], [2.535809, 2.625187, 9.680658], [2.531405, 2.675506, 17.48857], [0.987762, 1.574343, 4.030112], [0.966332, 1.611772, 11.897677], [0.952625, 1.636544, 19.639962], [3.794163, 1.012094, 3.89162], [3.778728, 1.053376, 11.71067], [3.809002, 1.134534, 19.468035], [1.549085, 4.396652, 3.932588], [1.524447, 4.433311, 11.756783], [1.455691, 4.421907, 19.501217], [4.368123, 3.823269, 3.796879], [4.336842, 3.874915, 11.569775], [4.296841, 3.934187, 19.440003], [5.239057, 5.304119, 5.897215], [5.204157, 5.325462, 13.719098], [2.780112, 2.816313, 5.966159], [2.767366, 2.8615, 13.786794], [2.689413, 2.821862, 21.616366], [0.004263, 0.012149, -0.018197], [5.353058, 0.036229, 7.822484], [5.324835, 0.071298, 15.633092], [2.664058, 2.725229, 7.822484], [2.642003, 2.765112, 15.637555], [5.357553, 0.011245, 3.910731], [5.340587, 0.054343, 11.733726], [5.326503, 0.095623, 19.468565], [2.678707, 2.709736, 3.92819], [2.651587, 2.743343, 11.733726], [2.626001, 2.773936, 19.531411], [2.680412, 0.004048, 1.903543], [2.659492, 0.041818, 9.732794], [2.63079, 0.083508, 17.544557], [-0.004364, 2.685327, 1.89839], [5.354817, 2.717262, 9.715496], [5.326689, 2.761868, 17.535338], [2.670101, 0.027017, 5.918359], [2.643682, 0.066869, 13.734658], [5.355097, 2.727757, 5.930051], [5.326358, 2.769425, 13.751956], [5.307508, 2.791152, 21.471986], [1.348102, 1.372799, 23.368138], [1.275688, 1.444355, 30.997031], [1.281309, 1.438304, 38.592775], [4.071019, 1.544469, 23.436195], [3.964689, 1.443905, 31.040113], [3.970984, 1.450832, 38.640044], [4.089514, 1.426702, 0.071865], [1.17678, 4.027374, 23.410566], [1.276131, 4.133355, 30.997031], [1.268972, 4.128224, 38.603093], [3.887823, 4.209819, 23.513496], [3.965131, 4.132905, 31.040113], [3.958722, 4.140392, 38.649797], [3.956178, 4.093347, 0.126439], [5.362565, 0.126899, 25.335806], [-0.037871, 0.09963, 32.91992], [-0.034026, 0.115046, 40.531737], [2.573362, 2.756497, 25.341951], [2.58969, 2.78863, 32.91992], [2.583289, 2.776287, 40.515347], [1.256579, 1.464951, 27.275804], [1.275689, 1.444355, 34.842809], [1.261257, 1.469964, 42.467733], [3.944089, 1.423483, 27.213829], [3.964688, 1.443905, 34.799728], [3.939569, 1.431844, 42.41267], [1.298039, 4.153181, 27.246745], [1.276131, 4.133355, 34.842809], [1.298492, 4.149826, 42.438653], [3.983488, 4.113719, 27.189459], [3.96513, 4.132905, 34.799728], [3.979223, 4.110761, 42.381874], [5.257491, 0.039186, 21.573023], [5.273663, 0.090167, 29.123461], [5.27869, 0.09963, 36.722617], [5.266407, 0.077434, 44.31481], [2.657083, 2.797486, 29.125755], [2.65113, 2.78863, 36.722617], [2.664463, 2.823874, 44.321717], [5.304239, 0.092102, 23.426506], [5.30941, 0.09963, 31.018572], [5.309516, 0.101826, 38.62905], [2.626408, 2.790337, 23.461003], [2.62041, 2.78863, 31.018572], [2.619431, 2.788059, 38.622581], [2.678639, 2.689093, -0.035632], [5.311551, 0.10172, 27.23074], [5.30941, 0.09963, 34.821268], [5.305908, 0.100343, 42.449424], [2.619437, 2.786225, 27.238653], [2.62041, 2.78863, 34.821268], [2.6211, 2.793919, 42.410139], [2.617582, 0.101617, 25.346452], [2.62091, 0.099575, 32.91992], [2.619583, 0.101218, 40.524314], [5.309398, 2.789119, 25.353548], [5.30891, 2.788575, 32.91992], [5.309108, 2.789744, 40.524196], [2.614003, 0.101497, 21.479949], [2.621078, 0.099461, 29.131825], [2.61991, 0.099685, 36.722617], [2.619195, 0.105336, 44.309515], [5.308777, 2.789836, 29.13279], [5.30991, 2.788685, 36.722617], [5.310916, 2.792494, 44.310212]]}}, "run_times": ["r²SCAN relaxation of a strained layer in the DFT code, 4 runs (20 atoms): 30 to 94 s each on 16 vCPUs (AMD EPYC, Intel Xeon).", "r²SCAN bands and permittivity of a strained layer in the DFT code, 2 runs (20 atoms): 44 to 111 s each on 16 vCPUs (AMD EPYC, Intel Xeon).", "r²SCAN, HSE06, dielectric-dependent hybrid and spin–orbit levels of a strained layer in the DFT code, 2 runs (20 atoms): 86 to 230 s each on 16 vCPUs (AMD EPYC, Intel Xeon).", "r²SCAN relaxation of the superlattice (120 atoms): 193 s on 16 vCPUs (Intel Xeon)."]}